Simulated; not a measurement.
{"formula": "Pd2SnSb", "space_group": "Pbcm", "property": "Mössbauer parameters", "of": {"nucleus": "119Sn"}, "method": {"name": "r²SCAN", "program": "dft", "known_error": "In our tests its isomer shifts missed 27 measured ones by 0.12 mm/s on average, and its splittings were typically a quarter off, and too large for tin(II)."}, "notes": ["The parameters are for atoms at rest. Velocities are for the γ ray of 23.87 keV. The splitting has the sign of eQVzz, for the excited level's tabulated quadrupole moment Q of −132 mb (Stone, IAEA, INDC(NDS)-0833, 2021).", "The isomer shift is against CaSnO₃ or SnO₂, from the density at the nucleus by a straight line that is fitted to the measured shifts of 27 sites. How well it ranks similar crystals hasn't been tested.", "Spin–orbit coupling is left out, which can move the gradients at and beside Sn and Sb. In our tests it moved some heavy elements' by next to nothing, and Bi's in Bi₂Se₃ by over half."], "structure": {"cell": {"a": 8.146, "b": 7.041, "c": 5.669}, "sites": [["Pd", "4c", 0.1233, 0.25, 0], ["Pd", "4c", 0.6264, 0.25, 0], ["Sn", "4d", 0.377, 0.0863, 0.25], ["Sb", "4d", 0.1277, 0.5802, 0.25]], "relaxed_in": "r²SCAN", "starting_structure": "a calculated one from the Alexandria database"}, "values": {"sites": {"Sn": {"isomer_shift_mm_per_s": 1.97, "quadrupole_splitting_mm_per_s": -0.38, "Vzz_1e21_V_per_m2": 4.51, "asymmetry": 0.35, "Vzz_axis": "along c"}}}, "ground_state": {"method": "r²SCAN", "program": "dft", "energy_above_hull_meV_per_atom": 0, "magnetic_order": "none"}, "notes_on_the_results": {"notes": ["By Löwdin's projections, Sn's valence shell holds 1.50 s and 2.55 p electrons, of which the p orbital along the axis of Vzz holds 0.83 electrons, and the two across it 0.86 each on average. These counts move charge from anions to cations, so they compare only between sites with like neighbours, and to about 0.03 electron. In our tests an imbalance of under 0.2 electron followed the gradient poorly. In a few test crystals an s electron was worth about +3.6 mm/s of shift, and a p electron −0.4."]}, "run_times": {"this_property": ["r²SCAN single point with electric field gradients, 2 runs (16 atoms): 16 s (280 k-points) and 31 s (588 k-points) on 16 vCPUs (Intel Xeon).", "r²SCAN single point (16 atoms, 280 k-points): 18 s on 16 vCPUs (Intel Xeon).", "Together these used 17 vCPU-minutes."]}}